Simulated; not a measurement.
{"material": "amorphous Si₄O₅N₂", "defect": "Cl in place of N", "method": "These results are calculated by density functional theory, in the hybrid HSE06 unless a key names another functional. The film is modelled by 6 periodic cells, with no surface, which were chosen from 32 for a low energy, a wide gap and few dangling bonds. First learned NEP potentials quenched them from the melt at about 4 K/ps and a chosen density, with springs against gas molecules, and the learned PET-MAD-S 1.6 annealed those. r²SCAN then aged each by keeping whichever of over 100 local disturbances lowered it, and r²SCAN+rVV10 relaxed it to zero stress. Plain r²SCAN then relaxed its atoms once more. Each site is a random N atom of a cell. The film only relaxes about the defect, and isn't melted or annealed with it, so an impurity that was there during growth may be bonded otherwise. Our plane-wave PAW DFT code relaxed each charge at fixed volume and spin, first in r²SCAN (500 eV) from distorted starts and from the neighbouring charges' structures, and then in HSE06 (450 eV) from the best of those, at the k-point (¼, ¼, ¼), with Γ too for the band edges. Spin–orbit coupling and zero-point motion are left out. Charged cells have Kumagai and Oba's correction, and vertical levels that of Gake et al., both in our own code, with the film's dielectric constants from perturbation theory in r²SCAN, at Γ in one to three of its cells. A carrier that is trapped away from the defect gets a point charge of its own, even in a neutral cell. Where such a neutral has one pair and no spin, the defect's point charge is shifted by the dipole of the ions' moves. With a distant carrier the correction is rough, and can be off by more than the error stated below.", "known_error": "In our tests, mostly on vacancies, H and main-group guests in oxides and nitrides, a site's thermodynamic level in HSE06 moved by 0.05 eV in VASP at the same structures (root mean square), by 0.2 in a cell four times as large, and by 0.2 with 60% more starts, which moved a mean of six sites by 0.1. Most hardly moved, and a few by 1 eV or more. Those starts moved HSE06's vertical levels by 0.4 eV, and formation energies in both HSE06 and r²SCAN by 0.2, apart from two sites in Si₃N₄. Where we compared them, HSE06's gaps of such cells lay from about 1.5 eV under measured ones (SiO₂ and AlN) to about 1 over (Nb₂O₅), so whether a level near an edge is in a real film's gap isn't settled.", "check_against_measurements": "We found no measured level of an identified defect in an amorphous nitride. In HSE06, eleven vertical levels in amorphous oxides were 0.9 eV from measured absorption, photoemission and detrapping energies (root mean square), which misses our bar of 0.6, though an absorption also has the attraction that these leave out. The error in a change was 1.2 eV, against 2.1 for predicting none. HSE06's thermodynamic levels in two silicate glasses failed against redox potentials in melts: under 80% of pairs were in order, and changes were worse than predicting none. A melt compensates each charge and these cells don't, and the errors follow the defect's charge, by about 1 eV for each unit.", "warnings": ["Some of these results are doubtful; see the notes after them."], "definitions": "A level is the Fermi level at which two relaxed charges are equal in energy, whatever barrier lies between them. A vertical level keeps the atoms of its first charge, and has no attraction between electron and hole. Each method's edges are its own highest filled and lowest empty levels of the same cell with nothing added. They can be tail states, and they and the film's own traps can lie on the miscoordinated atoms that a fast quench leaves. U is the level at which a charge gains an electron less that at which it loses one. It is given only at sites where every carrier is on or beside the defect, so its mean needn't be the difference of the mean levels. A carrier counts as spread if under about half of it lies in a sphere of 15 atoms' volume. So small a cell can't hold a shallow, hydrogen-like state. A state with no unpaired electron is spin-restricted. Each method has its own state of each charge, which is the lowest that it found before any correction, except that one with a spread carrier has to be 0.7 eV lower to count, and one with a carrier trapped elsewhere 0.5 eV. Charges that weren't tried can be lower, as the film itself can trap further carriers. A bond is any contact within 0.45 Å of the covalent radii's sum that no third atom bridges at over 80°. But two cations, or two anions, that have two N or O neighbours in common count as bonded only if they share a filled orbital near the gap. Formation energies have the Fermi level at the method's own valence edge, and exchange atoms with Cl₂ molecules and N₂ molecules. They leave out what the glass itself gained, where undoing the defect shows a gain.", "charges_tried": ["+2", "+1", "0", "−1"], "sites": 6, "levels": [{"charges": "+2/+1", "above_valence_edge_in_hse06_ev": {"mean": 1.85, "standard_deviation": 0.68, "sites": 6}, "below_conduction_edge_in_hse06_ev": {"mean": 3.6, "standard_deviation": 0.72, "sites": 6}, "above_valence_edge_by_site_in_hse06_ev": [2.17, 1.43, 2.63, 1.09, 1.23, 2.55], "above_valence_edge_where_all_carriers_are_on_or_beside_the_defect_in_hse06_ev": {"mean": 1.99, "standard_deviation": 0.79, "sites": 2}, "above_valence_edge_in_r2scan_ev": {"mean": 1.02, "standard_deviation": 0.72, "sites": 6}, "notes_on_hse06": ["At 4 of the 6 sites a carrier lies mainly on the film's atoms beyond the defect's first neighbours at charge +1, in a trap that the film has anyway or that the defect made.", "At 2 of the 6 sites the spin changes on the atoms beside the Cl, and hardly on the Cl itself."]}, {"charges": "+1/0", "above_valence_edge_in_hse06_ev": {"mean": 1.15, "standard_deviation": 0.64, "sites": 6}, "below_conduction_edge_in_hse06_ev": {"mean": 4.3, "standard_deviation": 0.88, "sites": 6}, "above_valence_edge_by_site_in_hse06_ev": [1.28, 1.07, 1.9, 0.06, 1.64, 0.97], "above_valence_edge_where_all_carriers_are_on_or_beside_the_defect_in_hse06_ev": {"mean": 1.07, "sites": 1}, "above_valence_edge_in_r2scan_ev": {"mean": 0.56, "standard_deviation": 0.54, "sites": 6}, "notes_on_hse06": ["At 3 of the 6 sites a carrier lies mainly on the film's atoms beyond the defect's first neighbours at charge +1 and 0, in a trap that the film has anyway or that the defect made.", "At 1 of the 6 sites the spin changes on the atoms beside the Cl, and hardly on the Cl itself.", "At 1 of the 6 sites a carrier lies mainly on the film's atoms beyond the defect's first neighbours at charge +1, in a trap that the film has anyway or that the defect made.", "At 1 of the 6 sites a carrier lies mainly on the film's atoms beyond the defect's first neighbours at charge 0, in a trap that the film has anyway or that the defect made."]}, {"charges": "0/−1", "above_valence_edge_in_hse06_ev": null, "below_conduction_edge_in_hse06_ev": null, "above_valence_edge_by_site_in_hse06_ev": [5.16, 3.92, 3.27, 5.88, 4.48, null], "above_valence_edge_where_all_carriers_are_on_or_beside_the_defect_in_hse06_ev": {"mean": 3.6, "standard_deviation": 0.46, "sites": 2}, "above_valence_edge_in_r2scan_ev": {"mean": 3.76, "standard_deviation": 0.89, "sites": 6}, "notes_on_hse06": ["At 2 of the 6 sites a carrier lies mainly on the film's atoms beyond the defect's first neighbours at charge 0, in a trap that the film has anyway or that the defect made.", "At 2 of the 6 sites the spin changes on the atoms beside the Cl, and hardly on the Cl itself.", "At 1 of the 6 sites it lies above the conduction edge, so charge −1 is at best metastable.", "At 1 of the 6 sites a carrier lies mainly on the film's atoms beyond the defect's first neighbours at charge 0 and −1, in a trap that the film has anyway or that the defect made.", "At 1 of the 6 sites there is no value, as our model of point charges can't reliably place the carriers of charge −1."]}, {"charges": "+2/0", "above_valence_edge_in_hse06_ev": {"mean": 1.5, "standard_deviation": 0.57, "sites": 6}, "below_conduction_edge_in_hse06_ev": {"mean": 3.95, "standard_deviation": 0.73, "sites": 6}, "above_valence_edge_by_site_in_hse06_ev": [1.72, 1.25, 2.26, 0.58, 1.44, 1.76], "above_valence_edge_where_all_carriers_are_on_or_beside_the_defect_in_hse06_ev": {"mean": 1.76, "standard_deviation": 0.72, "sites": 2}, "above_valence_edge_in_r2scan_ev": {"mean": 0.79, "standard_deviation": 0.55, "sites": 6}, "notes_on_hse06": ["At 4 of the 6 sites a carrier lies mainly on the film's atoms beyond the defect's first neighbours at charge 0, in a trap that the film has anyway or that the defect made."]}], "vertical_levels": [{"from_charge": "+2", "to_charge": "+1", "above_valence_edge_in_hse06_ev": {"mean": 4.3, "standard_deviation": 0.41, "sites": 3}, "below_conduction_edge_in_hse06_ev": {"mean": 1.16, "standard_deviation": 0.41, "sites": 3}, "above_valence_edge_by_site_in_hse06_ev": [4.65, 3.85, null, null, 4.39, null], "notes_on_hse06": ["At 3 of the 6 sites there is no value, as a carrier lay away from the defect, the orbital nearest the gap wasn't the defect's, the changed state wasn't found on it, or a calculation failed. Any mean leaves such sites out."]}, {"from_charge": "+1", "to_charge": "+2", "above_valence_edge_in_hse06_ev": {"mean": -0.8, "standard_deviation": 0.34, "sites": 2}, "below_conduction_edge_in_hse06_ev": {"mean": 6.31, "standard_deviation": 0.07, "sites": 2}, "above_valence_edge_by_site_in_hse06_ev": [null, -1.04, null, null, null, -0.56], "notes_on_hse06": ["At 4 of the 6 sites there is no value, as a carrier lay away from the defect, the orbital nearest the gap wasn't the defect's, the changed state wasn't found on it, or a calculation failed. Any mean leaves such sites out.", "At 2 of the 6 sites it lies within the valence band."]}, {"from_charge": "+1", "to_charge": "0", "above_valence_edge_in_hse06_ev": {"mean": 3.53, "standard_deviation": 0.53, "sites": 2}, "below_conduction_edge_in_hse06_ev": {"mean": 1.98, "standard_deviation": 0.79, "sites": 2}, "above_valence_edge_by_site_in_hse06_ev": [null, 3.9, null, null, null, 3.16], "notes_on_hse06": ["At 4 of the 6 sites there is no value, as a carrier lay away from the defect, the orbital nearest the gap wasn't the defect's, the changed state wasn't found on it, or a calculation failed. Any mean leaves such sites out."]}, {"from_charge": "−1", "to_charge": "0", "above_valence_edge_in_hse06_ev": {"mean": 2.4, "standard_deviation": 1.14, "sites": 4}, "below_conduction_edge_in_hse06_ev": {"mean": 3.09, "standard_deviation": 0.8, "sites": 4}, "above_valence_edge_by_site_in_hse06_ev": [3.47, 1.48, 1.35, 3.29, null, null], "notes_on_hse06": ["At 2 of the 6 sites there is no value, as a carrier lay away from the defect, the orbital nearest the gap wasn't the defect's, the changed state wasn't found on it, a calculation failed, or a relaxed state is in doubt. Any mean leaves such sites out."]}], "u_by_charge_in_hse06_ev": {"+1": {"mean": -0.37, "sites": 1}, "0": {"mean": 2.86, "sites": 1}}, "states_in_hse06": [{"charge": "+2", "sites_where_it_is_the_lowest_of_the_charges_tried_somewhere_in_the_gap": 5, "sites_where_the_lowest_charge_is_unknown_as_one_has_no_energy": 1, "sites_by_unpaired_electrons": {"0": 6}, "bonds_of_the_added_Cl": {"Si": {"mean_number": 2.2, "mean_length_angstrom": 2.25}}, "formation_energy_in_hse06_ev": {"mean": -0.49, "standard_deviation": 1.2, "sites": 6}, "formation_energy_in_r2scan_ev": {"mean": 0.85, "standard_deviation": 1.21, "sites": 6}}, {"charge": "+1", "sites_by_where_its_carriers_lie": {"some trapped elsewhere in the film": 4, "on or beside the defect": 2}, "sites_where_it_is_the_lowest_of_the_charges_tried_somewhere_in_the_gap": 1, "sites_where_the_lowest_charge_is_unknown_as_one_has_no_energy": 1, "sites_by_unpaired_electrons": {"1": 6}, "sites_by_element_with_most_spin": {"Si": 5, "N": 1}, "the_guests_spin_and_bonds_are_of": "the 2 of these sites with no carrier elsewhere", "spin_on_the_added_Cl_where_the_state_has_unpaired_electrons": {"mean": 0.07, "standard_deviation": 0.09, "sites": 2}, "bonds_of_the_added_Cl": {"Si": {"mean_number": 1.5, "mean_length_angstrom": 2.09}}, "formation_energy_in_hse06_ev": {"mean": 1.36, "standard_deviation": 1.21, "sites": 6}, "formation_energy_in_r2scan_ev": {"mean": 1.87, "standard_deviation": 1.25, "sites": 6}}, {"charge": "0", "sites_by_where_its_carriers_lie": {"some trapped elsewhere in the film": 4, "on or beside the defect": 2}, "sites_where_it_is_the_lowest_of_the_charges_tried_somewhere_in_the_gap": 5, "sites_where_the_lowest_charge_is_unknown_as_one_has_no_energy": 1, "sites_by_unpaired_electrons": {"0": 6}, "the_guests_spin_and_bonds_are_of": "the 2 of these sites with no carrier elsewhere", "bonds_of_the_added_Cl": {"Si": {"mean_number": 1.5, "mean_length_angstrom": 2.15}}, "formation_energy_in_hse06_ev": {"mean": 2.51, "standard_deviation": 1.42, "sites": 6}, "formation_energy_in_r2scan_ev": {"mean": 2.43, "standard_deviation": 1.41, "sites": 6}}, {"charge": "−1", "sites_by_where_its_carriers_lie": {"on or beside the defect": 4, "some trapped elsewhere in the film": 2}, "sites_where_it_is_the_lowest_of_the_charges_tried_somewhere_in_the_gap": 4, "sites_where_the_lowest_charge_is_unknown_as_one_has_no_energy": 1, "sites_by_unpaired_electrons": {"1": 6}, "sites_by_element_with_most_spin": {"Si": 6}, "the_guests_spin_and_bonds_are_of": "the 4 of these sites with no carrier elsewhere", "spin_on_the_added_Cl_where_the_state_has_unpaired_electrons": {"mean": 0.06, "standard_deviation": 0.05, "sites": 4}, "bonds_of_the_added_Cl": {"Si": {"mean_number": 1.2, "mean_length_angstrom": 2.24}}, "formation_energy_in_hse06_ev": null, "formation_energy_in_r2scan_ev": {"mean": 6.18, "standard_deviation": 0.77, "sites": 6}}], "film": {"cells": 6, "atoms_in_a_cell": {"N": 20, "O": 50, "Si": 40}, "atoms_of_all_its_cells_by_number_of_bonds_in_r2scan": {"N": {"2": 3, "3": 117}, "O": {"2": 298, "3": 2}, "Si": {"3": 1, "4": 239}}, "density_in_r2scan_rvv10_g_per_cm3": 2.5, "static_dielectric_constant_in_r2scan": 4.69, "electronic_dielectric_constant_in_r2scan": 2.55, "gap_in_hse06_ev": 5.45, "gap_in_r2scan_ev": 4.48, "cells_found_to_trap_one_hole_stably_with_nothing_added_in_hse06": "6 of 6", "level_of_that_hole_above_valence_edge_in_hse06_ev": {"mean": 0.21, "standard_deviation": 0.18, "sites": 6}, "cells_found_to_trap_one_electron_stably_with_nothing_added_in_hse06": "6 of 6", "level_of_that_electron_above_valence_edge_in_hse06_ev": {"mean": 4.62, "standard_deviation": 0.86, "sites": 6}}, "notes_on_the_results": {"warnings": ["HSE06 often shares a hole between two O in silica, as at five of our six sites of Al there, where spin resonance finds it on one.", "In Si₃N₄, in both HSE06 and r²SCAN, a longer search lowered a few sites of defects in place of N by 2 eV or more, as the network rebonded about them, so these formation energies are the least settled."]}, "run_times": ["a batch of r²SCAN relaxations in our DFT code, 121 runs (110 atoms): 12 to 951 s each on 16 vCPUs (AMD EPYC, Intel Xeon).", "a batch of r²SCAN single points in our DFT code, 6 runs (110 atoms): 8 to 16 s each on 16 vCPUs (AMD EPYC).", "a batch of HSE06 relaxations in our DFT code, 38 runs (2 to 110 atoms): 10 to 1,074 s each on 16 vCPUs (AMD EPYC).", "a batch of HSE06 single points in our DFT code, 12 runs (110 atoms): 26 to 1,189 s each on 16 vCPUs (AMD EPYC)."]}